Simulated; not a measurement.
{"formula": "TlBiS2", "space_group": "R-3m", "property": "an insulator's quasiparticle gap, as photoemission measures it", "method": {"name": "a repeat of G₀W₀, starting from the crystal as relaxed in r²SCAN+rVV10", "program": "VASP 6.6.1", "settings": {"start": "r²SCAN"}, "as_run": ["G₀W₀ was repeated only on a coarser k-mesh and with the smaller bases, with no estimate of the repeat's own error. The corrections for finer meshes and for the largest basis are our DFT code's in both results, and are unchecked."], "by_quantity": ["band gap, least direct gap: G₀W₀ from r²SCAN"], "the_first_calculation_in_general": "One step of many-body perturbation theory corrects a starting functional's band edges for screened exchange and correlation. Excitons, phonons and spin–orbit coupling, which usually lower absorption edges, are left out. Started from r²SCAN it averaged 0.1 eV above 24 simple solids' measured gaps, and started from HSE06 0.3, scattering by 0.2. From r²SCAN, shallow filled d levels left gaps too narrow, by 1.4 eV in CuCl and 0.5 in ZnO, probably partly because our basis is incomplete. Our DFT code calculates the quasiparticle levels. Our own scripts extrapolate them in plane waves and k-points, interpolate the corrections onto the crystal's denser bands, and for heavy atoms may estimate spin–orbit coupling from its effect in r²SCAN."}, "notes": ["VASP repeated G₀W₀ from r²SCAN on the ground state's structure, with its own PAW files, on 4 k-points. VASP also repeated the runs that extrapolate the basis, up to a cutoff of 260 eV in the screening, on a coarse mesh. The corrections for finer meshes and higher cutoffs are our DFT code's."], "caution": "Some of these results are doubtful; see the notes after them.", "values": {"band_gap_by_G₀W₀_from_r²SCAN_in_eV": 0.99, "least_direct_gap_by_G₀W₀_from_r²SCAN_in_eV": 0.99, "excess_of_the_least_direct_gap_over_the_band_gap_by_G₀W₀_from_r²SCAN_in_eV": 0}, "structure": {"cell": {"a": 4.095, "c": 22.098}, "sites": [["Tl", "3a", 0, 0, 0], ["Bi", "3b", 0, 0, 0.5], ["S", "6c", 0, 0, 0.2376]], "relaxed_in": "r²SCAN+rVV10", "starting_structure": "a measured one from the Crystallography Open Database"}, "notes_on_the_results": {"notes": ["Band gap by G₀W₀: 0.99 eV with VASP's runs in place of those of our DFT code, against 0.93 from our DFT code alone.", "G₀W₀ was repeated only on a coarser k-mesh and with the smaller bases, with no estimate of the repeat's own error. The corrections for finer meshes and for the largest basis are our DFT code's in both results, and are unchecked."]}, "run_times": {"this_calculation": ["VASP, G₀W₀@r²SCAN quasiparticle energies with their ground state, 3 runs (4 atoms, 4 k-points): from 84 s (272 bands, 100 eV screening cutoff) to 3.3 min (1,040 bands, 260 eV screening cutoff) on 16 vCPUs (AMD EPYC), summing to 6.4 min."]}}